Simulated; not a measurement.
{"formula": "Sc5SnGe2", "space_group": "I4/mcm", "property": "magnetic ground state among collinear orders", "method": {"name": "r²SCAN", "program": "dft", "known_error": "On metals with no moment on V to Ni or in an f shell in our tests, it told rightly whether a magnet has a net moment or is an antiferromagnet in 4 of 7, gave moments to 7 of 18 that have no magnetic order, and made weak magnets' moments several times too large. Its competing phases and elements may have used any of our builds. Put on one zero, their energies agreed within 0.13 meV per atom in nine of ten, but about one magnetic run in fifty ended in another state."}, "notes": ["The moments are spins alone, and a site's is that within a sphere whose radius is about 0.4 of its atom's shortest bond.", "A label such as Sc1 counts that element's sites, in the structure's order.", "The values with spin–orbit coupling rest on a further run, with no atom moved and the spins started along c. All the others leave it out.", "The polarisation is averaged over about 0.1 eV."], "caution": "Some of these results are doubtful; see the notes after them.", "structure": {"cell": {"a": 7.35, "c": 12.674}, "sites": [["Sc", "4c", 0, 0, 0], ["Sc", "16l", 0.1557, 0.6557, 0.1425], ["Sn", "4a", 0, 0, 0.25], ["Ge", "8h", 0.3531, 0.8531, 0]], "relaxed_in": "r²SCAN", "starting_structure": "a calculated one from the Alexandria database"}, "values": {"magnetic_order": "ferromagnetic", "kind_of_order_is_decided_in_this_method": true, "net_moment_μB_per_formula_unit": 0.94, "magnetisation_T": 0.064, "site_moments_μB": {"Sc1": 0.1, "Sc2": 0.11, "Sn": -0.04}, "spin_polarisation_at_fermi_level_percent": 65, "with_spin_orbit": {"net_spin_moment_μB_per_formula_unit": 1.02}, "without_it_on_the_same_k_points": {"net_spin_moment_μB_per_formula_unit": 1.02}, "list_of_orders": [{"order": "parallel spins", "energy_meV_per_magnetic_atom": 0}, {"order": "no moments", "energy_meV_per_magnetic_atom": 6.4}]}, "ground_state": {"method": "r²SCAN", "program": "dft", "energy_above_hull_meV_per_atom": 46}, "notes_on_the_results": {"notes": ["By their coarse meshes of k-points, the list's energies can be several meV off.", "DFT often gives a metal weak moments that the real one lacks, so this one's may not be real.", "This is the lowest state found from seven collinear starts. The list's distances and energies, per Sc, are from rougher runs with fewer k-points, on the structure relaxed from parallel spins. With the two compared states relaxed and with the full k-points, the best other state lies 5.2 meV per Sc higher."]}}